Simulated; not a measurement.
{"material": "P6₃mc MoN(10-10) on Cmcm CaAg(001)", "family": "joints between two conductors", "design": {"substrate": "CaAg", "film": "MoN", "fit": 1}, "method": "One abrupt interface between two stoichiometric slabs in vacuum, at 0 K, with the film strained to the substrate. Indices are on the axes of each space group's standard setting. Each crystal was relaxed beforehand in r²SCAN+rVV10 in VASP. The learned potential PET-MAD ranked its faces and endings, and with D3 chose the arrangement, and but for magnetic metals and some other magnets set the film's thinning and inner displacements and each slab's far face, which DFT holds as they are. r²SCAN+rVV10 in our DFT code (PAW, 480 eV, dipole correction) relaxed up to 6 Å on each side of the interface, and the same atoms of each slab alone, for up to three pairs of endings. The values are those of the pair with the highest work of separation less the cost of its two cuts, which is the potential's less what the bare slabs gain in DFT.", "check_against_measurements": {"summary": "The works were compared with published values for 30 pairs. The 6 pairs of solid elements, whose values rest on estimated surface energies, were 0.27 J/m² off (root mean square), but the 24 of a metal on a carbide, nitride or boride, mostly measured as liquid drops and then raised by 28% (the median by which the solid metals' calculated surface energies exceed their liquids' measured surface tensions), were 1.3 J/m² too high on average, and their differences hardly beat predicting none (1.15 against 1.26 J/m²). The work functions of 41 faces, nearly all of elements, were 0.31 eV off, and 0.11 eV too low on average. Works between other compounds, and the distance, are unchecked. About a fifth of the library was added after this comparison: most of its magnets, ordered alloys and semimetals, every crystal of over 24 atoms, and those with Pr, Nd or a noble gas.", "properties": {"work of separation": {"bar": "missed, with an error in a change of 1.18 J/m², against a bar of 0.45 and 1.44 for predicting no change", "least_change_taken_as_resolved": "1.45 J/m²"}, "contact potential": {"bar": "missed, with an error in a change of 0.41 eV, against a bar of 0.30 and 0.82 for predicting no change", "least_change_taken_as_resolved": "0.45 eV"}}}, "warnings": ["Nothing tests how far the two crystals would react in time, or whether this interface could be grown. Other faces, endings or oxygen contents can give very different values."], "substrate": {"formula": "CaAg", "space_group": "Cmcm", "lattice_lengths_A": [3.979, 11.276, 4.695], "face": "(001)", "cells_in_the_ending": 1, "outer_planes_before_relaxing": "CaAg, CaAg at 2.3 Å", "on_the_relaxed_bare_face": "each element's outermost atom lies at a depth of 0.0 Å for Ca and 0.0 Å for Ag", "bare_work_function_eV": 3.16}, "film": {"formula": "MoN", "space_group": "P6_3mc", "lattice_lengths_A": [5.733, 5.733, 5.637], "face": "(10-10)", "cells_in_the_ending": 1, "outer_planes_before_relaxing": "N₂, Mo₄ at 0.8 Å, N₂ at 1.7 Å, N₂ at 2.5 Å", "on_the_relaxed_bare_face": "each element's outermost atom lies at a depth of 0.0 Å for N and 0.7 Å for Mo", "note": "The lattice lengths are the unstrained crystal's, and the bare levels the strained film's.", "bare_work_function_eV": 4.35}, "fit": "2 cells of MoN(10-10) on 3 of CaAg(001), with [1-213] along [310], in 67.3 Å² and 126 atoms; the film is strained by +4.1% and +0.0% in the plane and −1.4% along its normal", "values": {"work_of_separation_J_per_m2": 2.32, "shortest_distance_across_A": 2.22, "contact_potential_eV": 1.19}, "standard_errors": {"contact_potential_eV": 0.02}, "definitions": {"work_of_separation_J_per_m2": "The energy to part the interface into two relaxed slabs, with the film still strained.", "shortest_distance_across_A": "The shortest distance between an atom of the substrate and one of the film.", "contact_potential_eV": "The film's work function less the substrate's, on the bare faces that join.", "standard_errors": "Rough allowances for tied endings, a field in a slab, charge in r²SCAN's bands or a semimetal's gap on the k-mesh. They aren't statistical, and leave out the method's own error."}, "search": ["the learned potential PET-MAD, with D3's dispersion, relaxed 32 placings of 2 pairs of endings, and has a work of separation of 2.34 J/m² for this one", "CaAg ends, before relaxing and in one cell of its face, in CaAg, CaAg at 2.3 Å", "MoN ends, before relaxing and in one cell of its face, in N₂, Mo₄ at 0.8 Å, N₂ at 1.7 Å, N₂ at 2.5 Å"], "other_endings": ["in the same DFT with MoN ending in another arrangement of the same planes, which ranks 0.02 J/m² behind: contact potential +1.16 eV and work of separation 2.31 J/m², with a bare work function of 4.32 eV for MoN and N–Ca nearest across (its joined cell's furthest atom, of Ca, moved 0.30 Å)", "another pair of endings ties with the first, in this ranking or in the potential's alone, so its values could have come first"], "bonding": "shortest distance across 2.22 Å (N–Ca, the film's atom first); contacts within 1.17 times their covalent radii and 0.7 Å of both atoms' shortest: N–Ca 7.4 per nm² at 2.22–2.64 Å, Mo–Ag 11.9 per nm² at 2.92–3.35 Å", "structure": {"cell_A": [[5.969, 5.638, 0.0], [-5.969, 5.638, 0.0], [0.0, 0.0, 38.4]], "symbols": "Ca Ag Ca Ag Ca Ag Ca Ag Ca Ag Ca Ag Ca Ag Ca Ag Ca Ag Ca Ag Ca Ag Ca Ag Ca Ag Ca Ag Ca Ag N N Mo Mo Mo Mo N N N N Mo Mo Mo Mo N N N N Mo Mo Mo Mo N N N N Mo Mo Mo Mo N N N N Mo Mo Mo Mo N N N N Mo Mo Mo Mo N N N N Mo Mo Mo Mo N N N N Mo Mo Mo Mo N N N N Mo Mo Mo Mo N N N N Mo Mo Mo Mo N N N N Mo Mo Mo Mo N N N N Mo Mo Mo Mo N N", "substrate_atoms": 30, "positions_from_the_learned_potential_A": [[-0.0, 9.74, 6.9], [0.0, 6.56, 6.93], [1.99, 7.25, 9.17], [-3.98, 4.78, 9.15], [-0.0, 9.68, 11.47], [-0.0, 6.46, 11.47], [2.01, 7.26, 13.74], [-4.09, 4.86, 13.8], [-0.14, 9.59, 16.02], [0.23, 6.52, 16.28], [1.99, 4.1, 6.9], [-3.98, 6.56, 6.93], [-1.99, 7.25, 9.17], [3.98, 4.78, 9.15], [1.99, 4.04, 11.47], [-3.98, 6.46, 11.47], [-1.99, 7.17, 13.79], [3.98, 4.82, 13.75], [2.14, 3.95, 16.0], [-4.13, 6.49, 16.29], [-1.99, 4.1, 6.9], [3.98, 6.56, 6.93], [0.0, 1.61, 9.17], [-0.0, 4.78, 9.15], [-1.99, 4.04, 11.47], [3.98, 6.46, 11.47], [-0.04, 1.6, 13.79], [0.1, 4.85, 13.82], [-2.01, 4.12, 15.86], [3.78, 6.58, 16.39], [-3.3, 6.7, 31.5], [-0.32, 0.91, 31.5], [-1.7, 2.28, 30.8], [1.07, 7.95, 30.76], [-4.67, 5.32, 30.79], [-1.91, 5.29, 30.76], [-3.31, 3.74, 30.29], [-0.33, 9.5, 30.3], [-1.85, 6.69, 29.21], [-4.83, 6.56, 29.21], [-3.26, 5.16, 28.55], [-0.44, 10.85, 28.43], [-0.27, 2.45, 28.55], [2.55, 8.03, 28.43], [-1.84, 3.74, 27.68], [1.14, 9.5, 27.69], [-0.35, 6.74, 26.82], [-3.34, 6.5, 26.82], [1.31, 8.05, 26.03], [-2.0, 2.38, 26.0], [-1.67, 5.2, 26.02], [-4.99, 5.23, 26.01], [-0.33, 3.66, 25.23], [-3.33, 3.94, 25.23], [-4.84, 6.67, 24.36], [-1.85, 6.57, 24.35], [-0.27, 10.83, 23.69], [-3.44, 5.23, 23.45], [-3.28, 8.05, 23.7], [-0.43, 8.01, 23.44], [1.14, 9.37, 22.78], [-1.85, 3.87, 22.78], [-3.34, 6.73, 21.91], [-0.34, 0.86, 21.91], [-1.69, 2.41, 21.16], [1.0, 7.99, 21.06], [-4.69, 5.19, 21.14], [-1.97, 5.25, 21.06], [-3.34, 3.65, 20.34], [-0.36, 9.55, 20.37], [-1.93, 6.72, 19.38], [-4.91, 6.52, 19.44], [-3.29, 5.16, 18.81], [5.35, 5.21, 18.75], [-0.27, 2.46, 18.77], [2.35, 8.06, 18.63], [-1.91, 3.68, 18.06], [1.05, 9.59, 18.01], [2.66, 6.7, 31.5], [-0.32, 6.55, 31.5], [-1.7, 7.92, 30.8], [1.07, 2.31, 30.76], [1.3, 5.32, 30.79], [4.05, 5.29, 30.76], [2.66, 3.74, 30.29], [-0.33, 3.86, 30.3], [4.12, 6.69, 29.21], [1.14, 6.56, 29.21], [2.71, 5.16, 28.55], [-0.44, 5.21, 28.43], [-0.27, 8.09, 28.55], [-3.42, 8.03, 28.43], [-1.84, 9.38, 27.68], [1.14, 3.86, 27.69], [-0.35, 1.11, 26.82], [2.63, 6.5, 26.82], [1.31, 2.41, 26.03], [-2.0, 8.01, 26.0], [4.3, 5.2, 26.02], [0.98, 5.23, 26.01], [-0.33, 9.29, 25.23], [2.64, 3.94, 25.23], [1.13, 6.67, 24.36], [4.12, 6.57, 24.35], [-0.27, 5.19, 23.69], [2.53, 5.23, 23.45], [2.69, 8.05, 23.7], [-0.43, 2.37, 23.44], [1.14, 3.73, 22.78], [-1.85, 9.51, 22.78], [2.63, 6.75, 21.91], [-0.36, 6.49, 21.91], [-1.71, 8.04, 21.15], [1.02, 2.35, 21.05], [1.28, 5.2, 21.15], [4.0, 5.26, 21.07], [2.66, 3.69, 20.37], [-0.33, 3.91, 20.36], [4.05, 6.74, 19.47], [1.07, 6.53, 19.44], [2.73, 5.19, 18.82], [-0.61, 5.18, 18.73], [-0.29, 8.08, 18.79], [2.37, 2.42, 18.73], [-1.92, 9.34, 17.91], [1.08, 3.95, 18.05]], "relaxed_positions_A": [[-0.0, 9.74, 6.9], [0.0, 6.56, 6.93], [1.99, 7.25, 9.17], [-3.98, 4.78, 9.15], [0.0, 9.68, 11.47], [0.0, 6.46, 11.47], [2.01, 7.26, 13.78], [-4.07, 4.87, 13.79], [-0.12, 9.64, 16.04], [0.21, 6.49, 16.28], [1.99, 4.1, 6.9], [-3.98, 6.56, 6.93], [-1.99, 7.25, 9.17], [3.98, 4.78, 9.15], [1.99, 4.04, 11.47], [-3.98, 6.46, 11.47], [-1.97, 7.17, 13.82], [4.0, 4.86, 13.77], [2.18, 3.98, 16.03], [-4.03, 6.49, 16.24], [-1.99, 4.1, 6.9], [3.98, 6.56, 6.93], [0.0, 1.61, 9.17], [-0.0, 4.78, 9.15], [-1.99, 4.04, 11.47], [3.98, 6.46, 11.47], [-0.01, 1.61, 13.83], [0.11, 4.86, 13.82], [-2.0, 4.08, 15.86], [3.84, 6.62, 16.38], [-3.34, 6.73, 31.52], [-0.36, 0.95, 31.52], [-1.74, 2.31, 30.83], [1.03, 7.98, 30.79], [-4.71, 5.36, 30.82], [-1.95, 5.33, 30.78], [-3.35, 3.78, 30.31], [-0.37, 9.53, 30.32], [-1.89, 6.72, 29.24], [-4.87, 6.6, 29.24], [-3.3, 5.19, 28.57], [-0.48, 10.89, 28.45], [-0.31, 2.48, 28.58], [2.51, 8.07, 28.45], [-1.88, 3.78, 27.71], [1.1, 9.54, 27.71], [-0.39, 6.78, 26.85], [-3.38, 6.53, 26.84], [1.27, 8.08, 26.06], [-2.04, 2.41, 26.03], [-1.71, 5.23, 26.05], [-5.03, 5.26, 26.03], [-0.37, 3.69, 25.25], [-3.37, 3.97, 25.25], [-4.88, 6.71, 24.38], [-1.89, 6.6, 24.37], [-0.31, 10.86, 23.72], [-3.48, 5.26, 23.47], [-3.32, 8.08, 23.72], [-0.47, 8.05, 23.46], [1.09, 9.43, 22.79], [-1.9, 3.9, 22.8], [-3.34, 6.77, 21.92], [-0.34, 0.9, 21.92], [-1.71, 2.42, 21.13], [1.01, 8.06, 21.06], [-4.71, 5.25, 21.12], [-1.97, 5.26, 21.06], [-3.33, 3.72, 20.36], [-0.35, 9.57, 20.36], [-1.94, 6.74, 19.4], [-4.93, 6.57, 19.42], [-3.32, 5.23, 18.81], [5.32, 5.23, 18.79], [-0.32, 2.46, 18.78], [2.33, 8.11, 18.71], [-1.91, 3.77, 18.06], [1.07, 9.55, 18.01], [2.62, 6.73, 31.52], [-0.36, 6.58, 31.52], [-1.74, 7.95, 30.83], [1.03, 2.35, 30.79], [1.26, 5.36, 30.82], [4.01, 5.33, 30.78], [2.62, 3.78, 30.31], [-0.37, 3.89, 30.32], [4.08, 6.72, 29.24], [1.1, 6.6, 29.24], [2.67, 5.19, 28.57], [-0.48, 5.25, 28.45], [-0.31, 8.12, 28.58], [-3.46, 8.07, 28.45], [-1.88, 9.41, 27.71], [1.1, 3.9, 27.71], [-0.39, 1.14, 26.85], [2.59, 6.53, 26.84], [1.27, 2.44, 26.06], [-2.04, 8.05, 26.03], [4.26, 5.23, 26.05], [0.94, 5.26, 26.03], [-0.37, 9.33, 25.25], [2.6, 3.97, 25.25], [1.09, 6.71, 24.38], [4.08, 6.6, 24.37], [-0.31, 5.23, 23.72], [2.49, 5.26, 23.47], [2.65, 8.08, 23.72], [-0.47, 2.41, 23.46], [1.09, 3.78, 22.79], [-1.89, 9.52, 22.8], [2.62, 6.78, 21.93], [-0.36, 6.53, 21.92], [-1.72, 8.06, 21.13], [1.02, 2.42, 21.07], [1.27, 5.25, 21.13], [3.99, 5.26, 21.1], [2.66, 3.75, 20.36], [-0.34, 3.92, 20.37], [4.02, 6.75, 19.47], [1.05, 6.58, 19.44], [2.67, 5.25, 18.81], [-0.61, 5.21, 18.77], [-0.33, 8.07, 18.79], [2.36, 2.45, 18.77], [-1.91, 9.47, 17.88], [1.07, 3.91, 18.04]], "largest_force_eV_per_A": 0.068}, "run_times": ["structure search with the learned potential PET-MAD and D3 (126 atoms): 246 s on 16 vCPUs (AMD EPYC).", "r²SCAN+rVV10 relaxation of a slab in our DFT code, 4 runs (96 to 126 atoms): 126 to 360 s each on 16 vCPUs (AMD EPYC, Intel Xeon).", "r²SCAN+rVV10 single point of a slab in our DFT code, 4 runs (96 to 126 atoms): 58 to 189 s each on 16 vCPUs (AMD EPYC).", "r²SCAN+rVV10 relaxation of a slab in our DFT code (30 atoms): 79 s on 16 vCPUs (Intel Xeon).", "r²SCAN+rVV10 single point of a slab in our DFT code (30 atoms): 84 s on 16 vCPUs (AMD EPYC)."]}